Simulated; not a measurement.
{"formula": "Na2MgUSe4", "space_group": "P2/m", "property": "effective masses", "method": {"name": "r²SCAN+rVV10 without spin–orbit coupling or phonons, as the bare bands' conductivity masses, averaged over each edge's carriers at 300 K", "program": "The DFT code and BoltzTraP2 26.3.1"}, "notes": ["A carrier's mass is the harmonic mean over directions.", "The distance to the next band is the least at one k-point, among the states within 0.1 eV of the edge.", "A density-of-states mass is that of one band with both spins which would hold as many carriers.", "The moments are held in their order, which a real crystal may have lost at 300 K. Another order, even of nearly the same energy, can halve or double a heavy mass.", "Values are capped at 50 mₑ. A heavier mass is only rough, and the interpolation's noise can make it far too light.", "In reality an actinide's 5f bands are much changed by spin–orbit coupling and by correlation, which are left out, so the figures for any edge that is made of them are only a rough guide.", "Coordinates of k are in the reciprocal axes of the conventional cell.", "The remaining notes are on the crystal's structure and ground state.", "A partly filled 5f shell has several states in r²SCAN, and a calculation can end in one that is up to 0.1 eV per atom above the lowest, with another gap and another ranking of the magnetic orders.", "The ground state's moments on uranium are the spins alone, without the orbital moments that spin–orbit coupling brings. The real moments on uranium, and their order, may be quite different, or they may vanish.", "r²SCAN puts the filled 5f levels of uranium too high and the empty ones too low, so the real gap may be much wider than r²SCAN's.", "r²SCAN+rVV10 can choose the wrong magnetic order, or give one to a crystal that really has none."], "caution": "Some of these results are doubtful; see the notes after them.", "structure": {"cell": {"a": 6.901, "b": 4.113, "c": 7.242, "beta": 108.83}, "sites": [["Na", "1a", 0, 0, 0], ["Na", "1e", 0.5, 0.5, 0], ["Mg", "1f", 0, 0.5, 0.5], ["U", "1g", 0.5, 0, 0.5], ["Se", "2m", 0.2379, 0, 0.7228], ["Se", "2n", 0.2503, 0.5, 0.2662]], "relaxed_in": "r²SCAN+rVV10", "starting_structure": "a calculated one from the Alexandria database"}, "values": {"electron_mass_mₑ": 3.4, "electron_masses_by_direction_mₑ": {"along a": 2.3, "along b": 2.3, "normal to the ab plane": "over 50"}, "electron_density_of_states_mass_mₑ": 3.1, "effective_density_of_conduction_states_at_300_K_per_cm3": 1.4e+20, "conduction_bottom_at": "zone-boundary point k = (0, 0.5, 0.5)", "distance_to_the_next_conduction_band_of_its_spin_eV": 0.21, "distance_to_the_conduction_bottom_of_the_other_spin_eV": 0.93, "hole_mass_mₑ": 1.6, "hole_masses_by_direction_mₑ": {"along b": 0.53, "at 4° from a": "over 50", "at 4° from the normal to the ab plane": "over 50"}, "hole_density_of_states_mass_mₑ": 4.2, "effective_density_of_valence_states_at_300_K_per_cm3": 2.1e+20, "valence_top_at": "Γ", "distance_to_the_next_valence_band_of_its_spin_eV": 0.4, "distance_to_the_valence_top_of_the_other_spin_eV": 1.27}, "ground_state": {"method": "r²SCAN+rVV10", "program": "dft", "energy_above_hull_meV_per_atom": 16, "magnetic_order": "ferromagnetic", "kind_of_order_is_decided_in_this_method": false}, "notes_on_the_results": {"notes": ["Electrons, whose edge lies at the zone-boundary point k = (0, 0.5, 0.5): 2.27 mₑ along a, 2.27 along b and 71 normal to the ab plane, with a harmonic mean of 3.35. Their density-of-states mass, that of one band with both spins which would hold as many carriers as all their valleys do, is 3.07 mₑ. At the edge's own wavevector, the next band of its spin lies 0.42 eV higher. Among the states within 0.1 eV of the edge, that vertical distance falls to about 0.21 eV. The other spin's edge lies about 0.93 eV higher.", "Holes, whose edge lies at Γ: 0.53 mₑ along b, 50.0 at 4° from a and 140 at 4° from the normal to the ab plane, with a harmonic mean of 1.57. Their density-of-states mass, that of one band with both spins which would hold as many carriers as all their valleys do, is 4.18 mₑ. At the edge's own wavevector, the next band of its spin lies 0.50 eV lower. Among the states within 0.1 eV of the edge, that vertical distance falls to about 0.40 eV. The other spin's edge lies about 1.27 eV lower.", "The gap of these bands, 0.45 eV, is well under HSE06's, 2.26, so their edges may be other states than the real ones, or have other shapes.", "The remaining notes are on the crystal's structure and ground state.", "The magnetic order is undecided, since the states that were compared may fill their orbitals differently."], "on_the_method": {"known_error": "We have no test on magnets or on bands as narrow as its electrons', whose masses depend strongly on the functional, and whose real carriers often hop as small polarons."}}, "run_times": {"this_property": ["r²SCAN+rVV10 single point with band energies, 6 runs (8 atoms, 210 k-points, spin-polarised): from 23 s (bands at 1 k-point) to 54 s (bands at 257 k-points) on 16 vCPUs (Intel Xeon), summing to 3.6 min.", "BoltzTraP2, band interpolation and Boltzmann transport (8 atoms, 5 bands, 583 irreducible k-points): 5 s on 4 vCPUs (AMD EPYC).", "Together these used 58 vCPU-minutes."]}}